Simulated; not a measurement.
{"formula": "CaEuPBr", "space_group": "R3m", "property": "band gap", "method": {"name": "HSE06, without phonons or spin–orbit coupling", "program": "our DFT code", "known_error": "In our tests on three rock-salt chalcogenides of divalent europium, HSE06's gap was 1 to 1.5 eV narrower than the measured one, and we have no test on its other compounds."}, "notes": ["The least direct gap is taken within one spin.", "With divalent europium this gap depends on the code: VASP's is usually about 0.3 eV narrower than our DFT code's.", "HSE06 with spin–orbit coupling isn't set up here for magnets.", "Coordinates of k are in the reciprocal axes of the conventional cell.", "The remaining notes are on the crystal's structure and ground state.", "r²SCAN can make the volume of a compound of divalent Eu 5% too small."], "caution": "The crystal's structure or ground state is in some doubt; see the notes after the results.", "values": {"band_gap_eV": 1.23, "gap_type": "indirect", "valence_top_at": "Γ", "conduction_bottom_at": "zone-boundary point k = (0, 0.5, 1)", "least_direct_gap_eV": 1.4, "least_direct_gap_at": "zone-boundary point k = (0, 0.5, 1)", "band_gap_with_spin_orbit_eV": null}, "structure": {"cell": {"a": 4.25, "c": 21.191}, "sites": [["Ca", "3a", 0, 0, 0], ["Eu", "3a", 0, 0, 0.4736], ["P", "3a", 0, 0, 0.7343], ["Br", "3a", 0, 0, 0.239]], "relaxed_in": "r²SCAN+rVV10", "starting_structure": "a calculated one from the Open Quantum Materials Database"}, "ground_state": {"method": "r²SCAN+rVV10", "program": "our DFT code", "energy_above_hull_meV_per_atom": 8, "band_gap_eV": 0.0, "magnetic_order": "ferromagnetic", "kind_of_order_is_decided_in_this_method": false}, "notes_on_the_results": {"notes": ["Both edges belong to the majority spin.", "The structure was relaxed as a metal's, since r²SCAN+rVV10 leaves it no gap.", "The remaining notes are on the crystal's structure and ground state.", "The magnetic order is undecided, since the lowest states are too close to rank with confidence.", "r²SCAN puts europium's filled 4f states too high, which often closes a gap, and then makes its magnetic order unreliable. In that functional the crystal's electrons nearly fill whole bands, so the real one may well be a semiconductor.", "r²SCAN+rVV10 can choose the wrong magnetic order in a metal."]}, "run_times": {"this_property": ["Our DFT code, HSE06 single point with band energies (4 atoms, 196 k-points, bands at 2 k-points, spin-polarised): 39 s on 16 vCPUs (Intel Xeon)."]}}